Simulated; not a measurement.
{"formula": "La2Zn5Si", "space_group": "Cmcm", "property": "relaxed structure and formation energy", "method": {"name": "r²SCAN", "program": "dft", "known_error": "On alloys and other crystals with few anions or none in our tests, it missed measured formation enthalpies by 0.05 eV per atom and volumes by 1.5% on average. Its competing phases and elements may have used any of our builds. Put on one zero, their energies agreed within 0.13 meV per atom in nine of ten, but about one magnetic run in fifty ended in another state."}, "notes": ["A learned potential took the relaxation's first steps, and DFT finished it. No distortion of lower symmetry was looked for, except any that an order of spins or orbitals brings, so the crystal may be unstable against one.", "The hull is built from a list of measured and predicted phases of these elements, in the same method. Most of those were relaxed by a learned potential and then loosely by DFT, which in a few left the potential's cell as it was.", "The states at the Fermi level are averaged over about 0.1 eV.", "A label such as La1 counts that element's sites, in the structure's order.", "The formation energy is relative to double hcp La, hcp Zn and diamond Si.", "Our list of phases has no other structure of this formula, so none was compared."], "values": {"formation_energy_eV_per_atom": -0.501, "energy_above_hull_meV_per_atom": 3, "cohesive_energy_eV_per_atom": 2.99, "band_gap_eV": 0.0, "states_at_fermi_level_per_eV_per_atom": 0.48, "unenhanced_sommerfeld_coefficient_mJ_per_K2_per_mol_of_atoms": 1.13, "density_g_per_cm3": 6.5, "volume_Å3_per_atom": 20.2, "magnetic_order": "none", "dimensions_of_bonding": 3, "is_polar": false, "nearest_neighbours_Å": {"Zn–Si": 2.47, "Zn–Zn": 2.52, "La–Zn": 3.12}, "neighbours": {"La1": "10 Zn (2 at 3.14, 4 at 3.32 and 4 at 3.49 Å), 4 Si at 3.30 Å and 2 La at 4.02 Å", "La2": "13 Zn at 3.12 to 3.33 Å, 2 Si at 3.28 Å and 2 La at 4.02 Å", "Zn1": "1 Si at 2.47 Å, 6 Zn (2 at 2.57 and 4 at 2.98 Å) and 5 La (1 at 3.25 and 4 at 3.49 Å)", "Zn2": "6 Zn at 2.52 to 2.98 Å and 4 La (2 at 3.12, 1 at 3.14 and 1 at 3.19 Å)", "Zn3": "1 Si at 2.51 Å, 4 Zn (1 at 2.57, 2 at 2.58 and 1 at 2.79 Å) and 5 La (2 at 3.17, 2 at 3.32 and 1 at 3.33 Å)", "Si": "3 Zn (1 at 2.47 and 2 at 2.51 Å) and 6 La (2 at 3.28 and 4 at 3.30 Å)"}, "lowest_mixture_of_other_formulas": [{"formula": "LaZn4", "space_group": "Cmcm", "share_of_atoms": 0.625, "formation_energy_eV_per_atom": -0.372, "structure_is_from": "the Materials Project"}, {"formula": "LaZnSi", "space_group": "P6_3/mmc", "share_of_atoms": 0.375, "formation_energy_eV_per_atom": -0.723, "structure_is_by_analogy": true}], "energy_above_that_mixture_meV_per_atom": 3}, "structure": {"cell": {"a": 4.499, "b": 16.234, "c": 8.849}, "sites": [["La", "4a", 0, 0, 0], ["La", "4c", 0, 0.2071, 0.25], ["Zn", "4c", 0, 0.4074, 0.25], ["Zn", "8f", 0, 0.1843, 0.6075], ["Zn", "8f", 0, 0.3497, 0.5201], ["Si", "4c", 0, 0.5597, 0.25]], "relaxed_in": "r²SCAN", "before_relaxation": {"source": "a calculated one from the Alexandria database", "space_group": "Cmcm", "cell": {"a": 4.526, "b": 16.312, "c": 8.899}, "sites": [["La", "4a", 0, 0, 0], ["La", "4c", 0, 0.2074, 0.25], ["Zn", "4c", 0, 0.4081, 0.25], ["Zn", "8f", 0, 0.1843, 0.6066], ["Zn", "8f", 0, 0.35, 0.5216], ["Si", "4c", 0, 0.5598, 0.25]]}}, "notes_on_the_results": {"notes": ["The relaxed crystal is itself among the listed phases, one built by analogy with a form of La₂Zn₅Sn.", "No lower state came from starting with parallel or opposed spins."]}, "run_times": {"relaxation_and_ground_state": ["The learned potential PET-MAD, first guess at the structure, which DFT may not use (16 atoms): 17 s on 4 vCPUs (AMD EPYC).", "r²SCAN single point, 3 runs (16 atoms): from 15 s (120 k-points, light settings) to 24 s (45 k-points, spin-polarised) on 4 vCPUs (AMD EPYC), summing to 57 s.", "r²SCAN single point, 9 runs: from 11 s (16 atoms, 120 k-points, spin-polarised, light settings) to 24 s (32 atoms, 72 k-points, spin-polarised, light settings) on 16 vCPUs (AMD EPYC), summing to 2.3 min.", "r²SCAN relaxation (16 atoms, 144 k-points, 5 steps): 17 s on 16 vCPUs (AMD EPYC).", "r²SCAN single point with band energies (16 atoms, 160 k-points, bands at 133 k-points): 21 s on 16 vCPUs (AMD EPYC).", "Together these used 52 vCPU-minutes."]}}